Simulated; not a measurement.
{"formula": "Ti4Ni4Ge7", "space_group": "I4/mmm", "property": "relaxed structure and formation energy", "method": {"name": "r²SCAN", "program": "dft", "known_error": "On alloys and other crystals with few anions or none in our tests, it missed measured formation enthalpies by 0.05 eV per atom and volumes by 1.5% on average. Its competing phases and elements may have used one too. Put on one zero, their energies agreed within 0.13 meV per atom in nine of ten, but about one magnetic run in fifty ended in another state."}, "notes": ["A learned potential took the relaxation's first steps, and DFT finished it. No distortion of lower symmetry was looked for, except any that an order of spins or orbitals brings, so the crystal may be unstable against one.", "The hull is built from a list of measured and predicted phases of these elements, in the same method. Most of those were relaxed by a learned potential and then loosely by DFT, which in a few left the potential's cell as it was.", "In our tests the cohesive energies of 22 transition metals missed by 0.4 eV per atom on average, and a compound carries its elements' errors in proportion.", "The states at the Fermi level are averaged over about 0.1 eV.", "A label such as Ti1 counts that element's sites, in the structure's order.", "The formation energy is relative to ω-Ti (lower in r²SCAN than its usual form), ferromagnetic fcc Ni and diamond Ge.", "Our list of phases has no other structure of this formula, so none was compared."], "values": {"formation_energy_eV_per_atom": -0.516, "energy_above_hull_meV_per_atom": 83, "cohesive_energy_eV_per_atom": 4.82, "band_gap_eV": 0.0, "states_at_fermi_level_per_eV_per_atom": 0.54, "unenhanced_sommerfeld_coefficient_mJ_per_K2_per_mol_of_atoms": 1.26, "density_g_per_cm3": 7.41, "volume_Å3_per_atom": 13.97, "magnetic_order": "none", "dimensions_of_bonding": 3, "is_polar": false, "nearest_neighbours_Å": {"Ni–Ge": 2.39, "Ge–Ge": 2.47, "Ti–Ge": 2.56}, "neighbours": {"Ti1": "7 Ge at 2.56 to 2.97 Å, 4 Ni at 3.06 Å and 4 Ti at 3.15 Å", "Ti2": "7 Ge at 2.60 to 2.80 Å, 4 Ni at 3.10 Å and 6 Ti (4 at 3.15 and 2 at 3.43 Å)", "Ni": "6 Ge (2 at 2.39, 2 at 2.40 and 2 at 2.47 Å), 2 Ni at 2.54 Å and 4 Ti (2 at 3.06 and 2 at 3.10 Å) [distorted icosahedron]", "Ge1": "2 Ge at 2.52 and 2.55 Å and 8 Ti (4 at 2.74 and 4 at 2.76 Å)", "Ge2": "4 Ni at 2.39 Å and 5 Ti (2 at 2.60, 2 at 2.81 and 1 at 2.97 Å)", "Ge3": "4 Ni at 2.40 Å, 1 Ge at 2.47 Å and 1 Ti at 2.76 Å", "Ge4": "4 Ni at 2.47 Å and 4 Ti (2 at 2.56 and 2 at 2.80 Å)"}, "lowest_mixture_of_other_formulas": [{"formula": "TiNiGe", "space_group": "F-43m", "share_of_atoms": 0.8, "formation_energy_eV_per_atom": -0.749, "structure_is_by_analogy": true}, {"formula": "Ge", "share_of_atoms": 0.2}], "energy_above_that_mixture_meV_per_atom": 83}, "structure": {"cell": {"a": 12.853, "c": 5.073}, "sites": [["Ti", "8h", 0.365, 0.365, 0], ["Ti", "8i", 0.1889, 0, 0], ["Ni", "16k", 0.1492, 0.6492, 0.25], ["Ge", "4e", 0, 0, 0.2517], ["Ge", "8h", 0.2019, 0.2019, 0], ["Ge", "8i", 0.4039, 0, 0], ["Ge", "8j", 0.2189, 0.5, 0]], "relaxed_in": "r²SCAN", "before_relaxation": {"source": "a calculated one from the Materials Project", "space_group": "I4/mmm", "cell": {"a": 12.974, "c": 5.123}, "sites": [["Ti", "8h", 0.365, 0.365, 0], ["Ti", "8i", 0.1893, 0, 0], ["Ni", "16k", 0.1497, 0.6497, 0.25], ["Ge", "4e", 0, 0, 0.251], ["Ge", "8h", 0.201, 0.201, 0], ["Ge", "8i", 0.4042, 0, 0], ["Ge", "8j", 0.2202, 0.5, 0]]}}, "notes_on_the_results": {"notes": ["The relaxed crystal is itself among the listed phases, one from the Materials Project, and the Materials Project or the COD lists a sample in its space group.", "No lower state came from starting with parallel or opposed spins."]}, "run_times": {"relaxation_and_ground_state": ["The learned potential PET-OMat, first guess at the structure, which DFT may not use (30 atoms): 9 s on 4 vCPUs (AMD EPYC).", "r²SCAN single point, 11 runs (30 atoms): from 15 s (80 k-points, light settings) to 2.5 min (81 k-points, spin-polarised, light settings) on 4 vCPUs, summing to 13 min.", "r²SCAN single point, 2 runs (60 atoms, spin-polarised, light settings): 4 s (40 k-points) and 6 s (48 k-points) on one H100 GPU.", "r²SCAN single point (60 atoms, 40 k-points, spin-polarised, light settings): 57 s on 16 vCPUs (Intel Xeon 6975P-C).", "r²SCAN relaxation (30 atoms, 80 k-points, 5 steps): 49 s on 4 vCPUs (Intel Xeon 6975P-C).", "r²SCAN single point with band energies (30 atoms, 160 k-points, bands at 82 k-points): 70 s on 4 vCPUs (Intel Xeon 6975P-C).", "Together these used 76 vCPU-minutes and 10 s of an H100."]}}